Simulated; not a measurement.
{"material": "amorphous Hf₇₆Al₁₆Ti₈ oxide", "nominal_atomic_percent": {"Al": 5.48, "Hf": 26.03, "O": 65.75, "Ti": 2.74}, "how_its_cells_were_made": "The learned potential PET-MAD-S 1.6 cooled 6 melts of about 101 atoms (starting temperature 3900 to 4500 K) at 87 to 99 K/ps, with its pressure corrected to DFT's, to 45% of their starting temperature, and then to 300 K in a few ps. VASP, in r²SCAN+rVV10 without spin, then relaxed each glass's atoms and volume at 0 K. Springs kept the hot anions from pairing. So fast a quench leaves more disorder than a real glass has, and the composition may really crystallise or unmix.", "cell": "Number 2 of 6. One cell's values scatter about the glass's.", "atoms_in_the_cell": {"Al": 6, "Hf": 27, "O": 67, "Ti": 2}, "structure": {"method": "A learned potential's quench, last relaxed in r²SCAN+rVV10 by our DFT code.", "cubic_cell_side_angstrom": 10.724, "positions_angstrom": {"Al": [[5.75, 6.19, 5.37], [1.9, 3.11, 2.34], [4.01, 2.03, 6.82], [3.75, 10.13, 5.26], [4.78, 2.87, 1.2], [9.27, 8.09, 2.46]], "Hf": [[7.21, 9.57, 10.71], [4.15, 6.44, 7.68], [3.4, 4.5, 5.18], [6.93, 5.8, 2.86], [3.52, 8.74, 10.34], [5.96, 1.7, 9.17], [6.1, 8.96, 7.63], [2.91, 5.3, 10.45], [0.63, 5.72, 2.82], [1.77, 8.82, 2.74], [1.88, 7.46, 5.51], [1.09, 4.25, 7.51], [8.11, 2.63, 1.19], [9.76, 0.77, 9.43], [10.54, 4.29, 10.65], [6.52, 9.5, 4.18], [8.59, 3.74, 7.47], [6.2, 2.84, 4.27], [9.71, 9.46, 5.28], [10.55, 8.43, 10.48], [6.68, 5.03, 10.04], [0.09, 0.95, 1.98], [10.06, 2.61, 4.58], [8.8, 7.11, 8.14], [2.57, 1.65, 9.92], [4.81, 0.02, 1.83], [1.9, 9.9, 7.82]], "O": [[7.72, 0.91, 10.72], [10.18, 4.68, 4.26], [7.35, 8.09, 9.15], [10.07, 6.68, 9.58], [5.27, 9.36, 0.37], [2.42, 9.23, 4.58], [6.17, 7.45, 3.96], [1.62, 5.48, 5.96], [6.07, 7.12, 6.88], [2.85, 8.21, 7.13], [4.78, 5.36, 9.46], [4.56, 10.3, 3.71], [4.94, 4.86, 6.61], [7.07, 3.29, 8.77], [7.74, 5.49, 8.38], [1.55, 8.68, 9.52], [9.48, 9.52, 9.08], [10.67, 10.43, 0.42], [6.44, 6.08, 1.01], [4.38, 2.62, 5.13], [9.13, 1.76, 2.74], [7.34, 3.75, 2.79], [0.2, 10.05, 3.23], [0.94, 0.9, 8.74], [1.0, 2.01, 3.6], [1.09, 5.68, 0.69], [6.78, 0.89, 4.58], [3.28, 7.04, 0.52], [2.15, 6.97, 3.39], [5.89, 1.49, 7.07], [4.06, 2.3, 8.64], [0.21, 7.81, 1.78], [5.32, 4.85, 4.02], [8.49, 9.01, 3.72], [3.22, 10.55, 9.29], [10.54, 3.06, 6.42], [2.37, 5.75, 8.52], [1.91, 1.67, 1.2], [5.21, 9.44, 5.89], [6.67, 10.1, 2.18], [8.63, 1.51, 7.89], [5.27, 1.99, 2.6], [10.11, 3.81, 8.75], [7.93, 2.92, 5.61], [9.76, 5.49, 6.86], [3.83, 6.61, 5.45], [2.24, 4.42, 3.47], [1.68, 3.56, 9.68], [8.67, 8.53, 0.87], [10.68, 7.41, 4.46], [9.96, 2.19, 0.23], [8.56, 4.41, 0.34], [9.47, 0.74, 5.38], [8.94, 7.77, 6.24], [2.61, 3.25, 6.72], [7.68, 9.84, 6.22], [0.28, 3.8, 1.9], [7.55, 5.61, 5.11], [4.48, 1.39, 0.23], [6.39, 10.47, 8.96], [4.66, 8.12, 8.8], [2.97, 9.74, 1.46], [3.12, 0.42, 6.56], [6.21, 3.25, 0.31], [8.89, 6.4, 2.84], [3.35, 3.82, 1.15], [0.56, 9.15, 6.5]], "Ti": [[9.28, 6.14, 5.16], [7.66, 0.99, 6.27]]}}, "density": {"method": "The volume that VASP's r²SCAN+rVV10 gave after the learned potential's quench.", "known_error": "It was 4% from the measured density (root mean square) in 45 oxide glasses and dense films.", "g_per_cm3": 8.28}, "thermal_conductivity": {"method": "Calculated by the harmonic theory of Allen and Feldman, in r²SCAN+rVV10 without spin, by our plane-wave PAW DFT code. That relaxed the cell's atoms again at its volume, to 0.003 eV/Å, and found its force constants by perturbation theory, at 500 eV and Γ. They were interpolated to 4×4×4 wavevectors, with the long-ranged forces of the Born charges. A mode's diffusivity sums its couplings to the others by the heat flux, and we gave that sum's delta function a Gaussian's standard deviation of 1.2 meV, which is four spacings of the lower half of the modes. The modes have Bose–Einstein statistics, and the structure is frozen at every temperature. Anharmonicity, the long free paths of sound waves, any electrons' heat and a film's interfaces are left out.", "known_error": "It usually reads low, and it failed its check on films. For about 55 bulk oxide glasses at room temperature, it gave a median 0.8 of the measured value, and 0.65 to 1.1 for eight in ten. About a quarter of those were measured as diffusivities, which we multiplied by our own heat capacities. For 19 oxide and nitride films the median was 0.8 too, but that range was 0.5 to 1.6, and it predicted the changes between one laboratory's films no better than assuming none. In–Zn and In–Ga–Zn oxides read 0.45 to 0.75, and no oxide of Hf or Zr could be checked. Other temperatures are nearly unchecked, and the cold values can be much lower still, as Si₃N₄'s was at 100 K.", "cautions": ["Some of these results are doubtful; see the notes after them."], "at_300_k_w_per_m_k": 0.816, "along_x_y_and_z_at_300_k_w_per_m_k": [0.808, 0.796, 0.844], "by_temperature_w_per_m_k": {"100 K": 0.378, "150 K": 0.536, "200 K": 0.659, "250 K": 0.75, "300 K": 0.816, "400 K": 0.899, "500 K": 0.946, "600 K": 0.975}, "notes_on_the_results": {"cautions": ["In this cell, some interpolated modes away from Γ are imaginary, and are left out."]}}, "dielectric_response": {"method": "Perturbation theory in r²SCAN+rVV10 by our DFT code, on a shifted 2×2×2 mesh, with the ions' part from the harmonic modes at Γ. One soft mode can dominate that part in a cell.", "known_error": "These weren't themselves checked against measurements. In 356 oxide cells both constants were a median 2% above those of a method in VASP, whose static constant erred by about 25% against measured oxides. That one was 1.6 to 1.8 times too high for five of nine films with much La or Zr, and only 0.4 to 0.6 of the four highest measured constants, those of Nb₂O₅, SrTa₂O₆, LaLuO₃ and a bismuth borate.", "electronic_dielectric_constant": 4.21, "static_dielectric_constant": 18.7, "mean_born_charges_e": {"Al": 3.07, "Hf": 5.0, "O": -2.43, "Ti": 4.77}}, "run_times": ["r²SCAN+rVV10 relaxation, perturbation theory with a field and Allen–Feldman sums in our DFT code (102 atoms): 648 s on 16 vCPUs (AMD EPYC)."]}